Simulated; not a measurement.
{"formula": "SbO(AsO4)", "space_group": "P2_12_12_1", "property": "point defect", "of": {"defect": "Sb on As's site"}, "method": {"name": "HSE06 supercell at one k-point, with the atoms held where r²SCAN left them after a search in PBEsol, and corrected for its size", "program": "VASP 6.6.1, with our DFT code for the band gap and the permittivities, and pydefect 0.10.1 for the correction", "known_error": "This sort of defect wasn't checked systematically, but donors' levels deeper than 0.1 eV were 0.3 eV from measured ones on average, and anion vacancies' 0.5 eV; it binds localised holes less deeply than our study in r²SCAN, by up to 2 eV in the widest gaps."}, "notes": ["Charges from +2 to −2 were calculated, in a supercell of 56 atoms whose images lie 9.8 Å apart. There, at one mean-value k-point, away from Γ, VASP relaxed 17 defect structures with PBEsol, and then, with r²SCAN, the best at each charge that the defect held. A relaxation stops, often at its first step in the second functional, once it is predicted to gain under 4 meV more in the first or 8 meV in the second, and that gain is counted. One that runs out of steps may have up to 50 meV left. The size correction (after Kumagai and Oba) uses a static permittivity of 6.5 to 8.4 by axis.", "An electron that might trap itself beside it wasn't sought.", "The remaining notes are on the crystal's structure and ground state.", "The gap in r²SCAN is typically 20 to 30% too narrow, by our tests."], "caution": "Some of these results are doubtful; see the notes after them.", "structure": {"cell": {"a": 4.923, "b": 8.789, "c": 9.215}, "sites": [["Sb", "4a", 0.1171, 0.152, 0.3972], ["As", "4a", 0.1069, 0.5291, 0.7879], ["O", "4a", 0.0503, 0.5011, 0.9675], ["O", "4a", 0.0797, 0.8243, 0.0283], ["O", "4a", 0.1778, 0.6123, 0.2454], ["O", "4a", 0.1869, 0.0201, 0.8061], ["O", "4a", 0.2226, 0.706, 0.7494]], "relaxed_in": "r²SCAN", "starting_structure": "a calculated one from the Materials Project"}, "values": {"stable_charges": null, "transition_levels": null}, "ground_state": {"method": "r²SCAN", "program": "our DFT code", "energy_above_hull_meV_per_atom": 0, "magnetic_order": "none"}, "notes_on_the_results": {"notes": ["VASP then ran HSE06 on two of the defect's structures and on the perfect cell, with the atoms held. Those are the states that were stable in r²SCAN or might become so, and the hybrid hasn't tested any other charge. The valence-band top is the perfect cell's highest level, moved by r²SCAN's step from its k-point to the true top, and the gap of 4.0 eV is HSE06's by our DFT code. These values leave out spin–orbit coupling, which hardly changes the ground state's gap.", "Its levels in HSE06 aren't settled, since the study in r²SCAN, with self-interaction taken out, traps a hole on it, and the hybrid binds it less than that study does, and by under 0.6 eV if at all, on a structure from that study.", "Counting from the valence-band top, the study from r²SCAN's energies, in the same gap, has (+1/0) at 1.02 eV. That study's energy at a charge of +1 isn't plain r²SCAN's, whose self-interaction tends to spread a carrier. The trapped hole's energy is taken from its orbital, as calculated in the same structure without that carrier.", "These further numbers aren't settled. By HSE06's own states, at +1 and 0, (+1/0) lies 0.59 eV above the valence-band top.", "The remaining notes are on the crystal's structure and ground state.", "Only estimates put some other structures of this formula higher, so one may still be lower. They rest partly on a stored DFT result in our DFT code's r²SCAN+rVV10, shifted by a fit to the scale of our DFT code's r²SCAN, and partly on a structure that a learned potential relaxed, and DFT didn't."]}, "run_times": {"this_property": ["Our DFT code, r²SCAN single point (28 atoms, 24 k-points): 16 s on 4 vCPUs (AMD EPYC).", "Our DFT code, HSE06 single point with band energies (28 atoms, 45 k-points, bands at 1 k-point): 3.5 min on 16 vCPUs (AMD EPYC).", "Our DFT code, r²SCAN single point with band energies (28 atoms, 54 k-points, bands at 4 k-points): 37 s on 4 vCPUs (AMD EPYC).", "Our DFT code, r²SCAN DFPT Γ-point phonons, permittivity and Born charges with their ground state (28 atoms, 54 k-points, further k-points of its own for the field's response): 2.5 min on 16 vCPUs (AMD EPYC).", "pydefect, finite-size charge corrections, 22 runs: 2 to 6 s each on 4 vCPUs (AMD EPYC), summing to 69 s.", "Its runs, timed or not, include those on the perfect crystal, and the semilocal search for the defect's structures."]}}